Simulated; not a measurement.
{"material": "amorphous Ti₀.₆Ga₀.₄O₁.₈ on GaN", "family": "amorphous insulators on GaN and silicon carbide", "design": {"channel": "GaN", "host": "Ti", "guest": "Ga", "share": 0.4, "nitrogen": 0}, "what": "one periodic stack of amorphous Ti₀.₆Ga₀.₄O₁.₈ and GaN(0001), with two interfaces", "formula": "Ga136Ti24H18N120O81", "method": "Quenched from the melt with the learned potential PET-MAD, and partly relaxed in r²SCAN with the channel's inner planes held. The barriers use this stack's line-up, HSE06 edges for the channel, and dielectric-dependent PBE0 edges for the vibrating glass. The channel is two mirrored halves, whose backs are capped with hydrogen and face each other across a gap.", "check_against_measurements": {"summary": "Barriers for holes were compared with 18 photoemission values from three groups, mostly of simple oxides on GaN. A change of insulator within one group's values was 0.63 eV off, against 1.03 eV for predicting no change, but among the metal oxides alone it was hardly better than predicting no change. Barriers for electrons failed the same check (1.6 eV off, no better than no change), and oxynitrides, the interface's own dipole and the other properties are unchecked.", "properties": {"barrier for holes": {"bar": "missed, with an error in a change of 0.63 eV, where 0.5 was allowed and predicting no change gives 1.03", "least_change_taken_as_resolved": "0.65 eV"}}, "failed": {"barrier for electrons": "an error in a change of 1.63 eV, against a bar of 0.50 and 1.60 for predicting no change"}}, "caveats": ["The hybrid's gaps of these glasses can miss those of real films by about 2 eV either way. Silica's is 9.9 eV against a measured 8.9 (Afanas'ev and Stesmans, 2000), and MgO's barriers on GaN are 2.3 eV for holes and 0.1 for electrons, against a measured 1.2 and 2.8 (Supardan and colleagues, 2019)."], "caution": "Some of these results are doubtful; see the notes after them.", "against_photoemission": "This very pair wasn't compared. In the check's TiO₂ on GaN, the insulator's conduction edge over the channel's valence edge is 0.53 eV above one group's measured value, and the barrier for holes is 0.34 eV above one group's measured value. This design may miss by another amount.", "quench_ps": 13.8, "barriers_ev": {"electrons": 0.898, "holes": 1.106}, "r2scan_gap_at_one_k_point_ev": 2.405, "largest_force_left_ev_angstrom": 0.03, "structure_from_learned_potential": {"lattice_angstrom": [[9.567, 5.524, 0.0], [-9.567, 5.524, 0.0], [0.0, 0.0, 46.034]], "sites_fractional": [["Ga", 0.9991, 0.5045, 0.609], ["Ga", 0.1614, 0.8371, 0.6094], ["Ga", 0.9938, 0.0061, 0.6133], ["Ga", 0.1656, 0.3389, 0.6073], ["Ga", 0.334, 0.6766, 0.6077], ["Ga", 0.3321, 0.172, 0.6095], ["Ga", 0.4955, 0.5008, 0.6079], ["Ga", 0.6625, 0.8376, 0.6101], ["Ga", 0.5016, 0.0113, 0.6095], ["Ga", 0.6636, 0.3411, 0.6095], ["Ga", 0.8318, 0.6728, 0.6105], ["Ga", 0.8284, 0.1723, 0.6089], ["N", 0.1648, 0.6707, 0.5953], ["N", 0.3307, 0.003, 0.5964], ["N", 0.1624, 0.1686, 0.5966], ["N", 0.3321, 0.5074, 0.5945], ["N", 0.5005, 0.8431, 0.5953], ["N", 0.4976, 0.3369, 0.5943], ["N", 0.6639, 0.6708, 0.5964], ["N", 0.8286, 0.0045, 0.5963], ["N", 0.6647, 0.1751, 0.5949], ["N", 0.833, 0.506, 0.596], ["N", 0.996, 0.8416, 0.5963], ["N", 0.997, 0.3371, 0.595], ["Ga", 0.1662, 0.667, 0.5529], ["Ga", 0.3331, 0.0002, 0.5535], ["Ga", 0.1655, 0.1657, 0.5537], ["Ga", 0.3334, 0.5009, 0.5525], ["Ga", 0.5008, 0.835, 0.553], ["Ga", 0.4999, 0.3334, 0.5527], ["Ga", 0.6668, 0.6674, 0.5535], ["Ga", 0.8334, 0.0005, 0.5538], ["Ga", 0.6664, 0.1677, 0.553], ["Ga", 0.8331, 0.5007, 0.5534], ["Ga", 0.9992, 0.8349, 0.5539], ["Ga", 0.9992, 0.3337, 0.5528], ["N", 0.0, 0.5, 0.5392], ["N", 0.1667, 0.8333, 0.5392], ["N", 0.0, 0.0, 0.5392], ["N", 0.1667, 0.3333, 0.5392], ["N", 0.3333, 0.6667, 0.5392], ["N", 0.3333, 0.1667, 0.5392], ["N", 0.5, 0.5, 0.5392], ["N", 0.6667, 0.8333, 0.5392], ["N", 0.5, 0.0, 0.5392], ["N", 0.6667, 0.3333, 0.5392], ["N", 0.8333, 0.6667, 0.5392], ["N", 0.8333, 0.1667, 0.5392], ["Ga", 0.0, 0.5, 0.4967], ["Ga", 0.1667, 0.8333, 0.4967], ["Ga", 0.0, 0.0, 0.4967], ["Ga", 0.1667, 0.3333, 0.4967], ["Ga", 0.3333, 0.6667, 0.4967], ["Ga", 0.3333, 0.1667, 0.4967], ["Ga", 0.5, 0.5, 0.4967], ["Ga", 0.6667, 0.8333, 0.4967], ["Ga", 0.5, 0.0, 0.4967], ["Ga", 0.6667, 0.3333, 0.4967], ["Ga", 0.8333, 0.6667, 0.4967], ["Ga", 0.8333, 0.1667, 0.4967], ["N", 0.1667, 0.6667, 0.4828], ["N", 0.3333, 1.0, 0.4828], ["N", 0.1667, 0.1667, 0.4828], ["N", 0.3333, 0.5, 0.4828], ["N", 0.5, 0.8333, 0.4828], ["N", 0.5, 0.3333, 0.4828], ["N", 0.6667, 0.6667, 0.4828], ["N", 0.8333, 1.0, 0.4828], ["N", 0.6667, 0.1667, 0.4828], ["N", 0.8333, 0.5, 0.4828], ["N", 0.0, 0.8333, 0.4828], ["N", 1.0, 0.3333, 0.4828], ["Ga", 0.1667, 0.6667, 0.4402], ["Ga", 0.3333, 1.0, 0.4402], ["Ga", 0.1667, 0.1667, 0.4402], ["Ga", 0.3333, 0.5, 0.4402], ["Ga", 0.5, 0.8333, 0.4402], ["Ga", 0.5, 0.3333, 0.4402], ["Ga", 0.6667, 0.6667, 0.4402], ["Ga", 0.8333, 1.0, 0.4402], ["Ga", 0.6667, 0.1667, 0.4402], ["Ga", 0.8333, 0.5, 0.4402], ["Ga", 0.0, 0.8333, 0.4402], ["Ga", 1.0, 0.3333, 0.4402], ["N", 0.0, 0.5, 0.4263], ["N", 0.1667, 0.8333, 0.4263], ["N", 0.0, 0.0, 0.4263], ["N", 0.1667, 0.3333, 0.4263], ["N", 0.3333, 0.6667, 0.4263], ["N", 0.3333, 0.1667, 0.4263], ["N", 0.5, 0.5, 0.4263], ["N", 0.6667, 0.8333, 0.4263], ["N", 0.5, 0.0, 0.4263], ["N", 0.6667, 0.3333, 0.4263], ["N", 0.8333, 0.6667, 0.4263], ["N", 0.8333, 0.1667, 0.4263], ["Ga", 0.0, 0.5, 0.3838], ["Ga", 0.1667, 0.8333, 0.3838], ["Ga", 0.0, 0.0, 0.3838], ["Ga", 0.1667, 0.3333, 0.3838], ["Ga", 0.3333, 0.6667, 0.3838], ["Ga", 0.3333, 0.1667, 0.3838], ["Ga", 0.5, 0.5, 0.3838], ["Ga", 0.6667, 0.8333, 0.3838], ["Ga", 0.5, 0.0, 0.3838], ["Ga", 0.6667, 0.3333, 0.3838], ["Ga", 0.8333, 0.6667, 0.3838], ["Ga", 0.8333, 0.1667, 0.3838], ["N", 0.1667, 0.6667, 0.3699], ["N", 0.3333, 1.0, 0.3699], ["N", 0.1667, 0.1667, 0.3699], ["N", 0.3333, 0.5, 0.3699], ["N", 0.5, 0.8333, 0.3699], ["N", 0.5, 0.3333, 0.3699], ["N", 0.6667, 0.6667, 0.3699], ["N", 0.8333, 1.0, 0.3699], ["N", 0.6667, 0.1667, 0.3699], ["N", 0.8333, 0.5, 0.3699], ["N", 0.0, 0.8333, 0.3699], ["N", 1.0, 0.3333, 0.3699], ["H", 0.3333, 1.0, 0.3478], ["H", 0.1667, 0.1667, 0.3478], ["H", 0.3333, 0.5, 0.3478], ["H", 0.5, 0.8333, 0.3478], ["H", 0.6667, 0.6667, 0.3478], ["H", 0.6667, 0.1667, 0.3478], ["H", 0.8333, 0.5, 0.3478], ["H", 0.0, 0.8333, 0.3478], ["H", 1.0, 0.3333, 0.3478], ["Ga", 0.005, 0.5011, 0.0028], ["Ga", 0.1644, 0.8301, 0.002], ["Ga", 0.9961, 0.9917, 0.9971], ["Ga", 0.1697, 0.3324, 0.0021], ["Ga", 0.3314, 0.6683, 0.0008], ["Ga", 0.3308, 0.1669, 0.9994], ["Ga", 0.5021, 0.5021, 0.9995], ["Ga", 0.6647, 0.837, 0.9988], ["Ga", 0.5002, 0.9998, 0.9996], ["Ga", 0.6666, 0.3313, 0.0006], ["Ga", 0.8295, 0.6607, 0.0021], ["Ga", 0.8437, 0.1736, 0.9962], ["N", 0.1686, 0.6677, 0.0162], ["N", 0.3327, 0.0012, 0.0134], ["N", 0.1627, 0.1604, 0.0132], ["N", 0.3367, 0.5031, 0.0139], ["N", 0.4981, 0.8347, 0.0145], ["N", 0.4991, 0.3333, 0.014], ["N", 0.6654, 0.6698, 0.0136], ["N", 0.8346, 0.003, 0.0116], ["N", 0.6719, 0.1656, 0.0123], ["N", 0.8335, 0.495, 0.0146], ["N", 0.9963, 0.8293, 0.0149], ["N", 0.0031, 0.3326, 0.0151], ["Ga", 0.1674, 0.6671, 0.0575], ["Ga", 0.3337, 0.0005, 0.0561], ["Ga", 0.1657, 0.1647, 0.0559], ["Ga", 0.3343, 0.501, 0.0564], ["Ga", 0.5, 0.8337, 0.0564], ["Ga", 0.4997, 0.3333, 0.0562], ["Ga", 0.6661, 0.6675, 0.0562], ["Ga", 0.834, 0.0011, 0.0549], ["Ga", 0.6683, 0.1663, 0.0554], ["Ga", 0.8333, 0.4992, 0.0569], ["Ga", 0.9996, 0.8336, 0.0566], ["Ga", 0.9996, 0.3322, 0.0568], ["N", 0.0, 0.5, 0.0703], ["N", 0.1667, 0.8333, 0.0703], ["N", 0.0, 0.0, 0.0703], ["N", 0.1667, 0.3333, 0.0703], ["N", 0.3333, 0.6667, 0.0703], ["N", 0.3333, 0.1667, 0.0703], ["N", 0.5, 0.5, 0.0703], ["N", 0.6667, 0.8333, 0.0703], ["N", 0.5, 0.0, 0.0703], ["N", 0.6667, 0.3333, 0.0703], ["N", 0.8333, 0.6667, 0.0703], ["N", 0.8333, 0.1667, 0.0703], ["Ga", 0.0, 0.5, 0.1128], ["Ga", 0.1667, 0.8333, 0.1128], ["Ga", 0.0, 0.0, 0.1128], ["Ga", 0.1667, 0.3333, 0.1128], ["Ga", 0.3333, 0.6667, 0.1128], ["Ga", 0.3333, 0.1667, 0.1128], ["Ga", 0.5, 0.5, 0.1128], ["Ga", 0.6667, 0.8333, 0.1128], ["Ga", 0.5, 0.0, 0.1128], ["Ga", 0.6667, 0.3333, 0.1128], ["Ga", 0.8333, 0.6667, 0.1128], ["Ga", 0.8333, 0.1667, 0.1128], ["N", 0.1667, 0.6667, 0.1267], ["N", 0.3333, 1.0, 0.1267], ["N", 0.1667, 0.1667, 0.1267], ["N", 0.3333, 0.5, 0.1267], ["N", 0.5, 0.8333, 0.1267], ["N", 0.5, 0.3333, 0.1267], ["N", 0.6667, 0.6667, 0.1267], ["N", 0.8333, 1.0, 0.1267], ["N", 0.6667, 0.1667, 0.1267], ["N", 0.8333, 0.5, 0.1267], ["N", 0.0, 0.8333, 0.1267], ["N", 1.0, 0.3333, 0.1267], ["Ga", 0.1667, 0.6667, 0.1693], ["Ga", 0.3333, 1.0, 0.1693], ["Ga", 0.1667, 0.1667, 0.1693], ["Ga", 0.3333, 0.5, 0.1693], ["Ga", 0.5, 0.8333, 0.1693], ["Ga", 0.5, 0.3333, 0.1693], ["Ga", 0.6667, 0.6667, 0.1693], ["Ga", 0.8333, 1.0, 0.1693], ["Ga", 0.6667, 0.1667, 0.1693], ["Ga", 0.8333, 0.5, 0.1693], ["Ga", 0.0, 0.8333, 0.1693], ["Ga", 1.0, 0.3333, 0.1693], ["N", 0.0, 0.5, 0.1832], ["N", 0.1667, 0.8333, 0.1832], ["N", 0.0, 0.0, 0.1832], ["N", 0.1667, 0.3333, 0.1832], ["N", 0.3333, 0.6667, 0.1832], ["N", 0.3333, 0.1667, 0.1832], ["N", 0.5, 0.5, 0.1832], ["N", 0.6667, 0.8333, 0.1832], ["N", 0.5, 0.0, 0.1832], ["N", 0.6667, 0.3333, 0.1832], ["N", 0.8333, 0.6667, 0.1832], ["N", 0.8333, 0.1667, 0.1832], ["Ga", 0.0, 0.5, 0.2257], ["Ga", 0.1667, 0.8333, 0.2257], ["Ga", 0.0, 0.0, 0.2257], ["Ga", 0.1667, 0.3333, 0.2257], ["Ga", 0.3333, 0.6667, 0.2257], ["Ga", 0.3333, 0.1667, 0.2257], ["Ga", 0.5, 0.5, 0.2257], ["Ga", 0.6667, 0.8333, 0.2257], ["Ga", 0.5, 0.0, 0.2257], ["Ga", 0.6667, 0.3333, 0.2257], ["Ga", 0.8333, 0.6667, 0.2257], ["Ga", 0.8333, 0.1667, 0.2257], ["N", 0.1667, 0.6667, 0.2396], ["N", 0.3333, 1.0, 0.2396], ["N", 0.1667, 0.1667, 0.2396], ["N", 0.3333, 0.5, 0.2396], ["N", 0.5, 0.8333, 0.2396], ["N", 0.5, 0.3333, 0.2396], ["N", 0.6667, 0.6667, 0.2396], ["N", 0.8333, 1.0, 0.2396], ["N", 0.6667, 0.1667, 0.2396], ["N", 0.8333, 0.5, 0.2396], ["N", 0.0, 0.8333, 0.2396], ["N", 1.0, 0.3333, 0.2396], ["H", 0.3333, 1.0, 0.2617], ["H", 0.1667, 0.1667, 0.2617], ["H", 0.3333, 0.5, 0.2617], ["H", 0.5, 0.8333, 0.2617], ["H", 0.6667, 0.6667, 0.2617], ["H", 0.6667, 0.1667, 0.2617], ["H", 0.8333, 0.5, 0.2617], ["H", 0.0, 0.8333, 0.2617], ["H", 1.0, 0.3333, 0.2617], ["O", 0.3183, 0.538, 0.7], ["O", 0.4801, 0.7034, 0.9106], ["O", 0.6316, 0.3864, 0.8069], ["Ti", 0.1328, 0.9432, 0.7703], ["Ga", 0.3585, 0.553, 0.8875], ["Ti", 0.6097, 0.2814, 0.883], ["O", 0.9732, 0.0482, 0.7189], ["O", 0.2329, 0.8977, 0.851], ["Ti", 0.636, 0.0409, 0.8368], ["O", 0.0033, 0.5037, 0.6509], ["O", 0.8278, 0.1016, 0.8179], ["O", 0.2862, 0.6478, 0.8658], ["Ga", 0.3548, 0.0658, 0.8317], ["Ga", 0.8413, 0.9376, 0.8128], ["O", 0.364, 0.3469, 0.8066], ["O", 0.5238, 0.7003, 0.7343], ["O", 0.7194, 0.0091, 0.6979], ["Ti", 0.0171, 0.6614, 0.6708], ["O", 0.4589, 0.5371, 0.8555], ["O", 0.6446, 0.3214, 0.9602], ["O", 0.5089, 0.9253, 0.8632], ["O", 0.342, 0.1842, 0.9581], ["O", 0.3635, 0.692, 0.6481], ["O", 0.1178, 0.826, 0.7989], ["Ti", 0.5664, 0.8813, 0.735], ["O", 0.5637, 0.5058, 0.6977], ["O", 0.7597, 0.406, 0.9067], ["Ga", 0.3504, 0.3505, 0.9383], ["Ga", 0.9712, 0.7925, 0.9467], ["Ga", 0.9991, 0.3399, 0.6649], ["O", 0.0205, 0.8179, 0.7419], ["O", 0.4702, 0.8742, 0.7664], ["O", 0.1065, 0.3307, 0.8051], ["Ti", 0.4768, 0.8124, 0.9381], ["O", 0.1962, 0.3448, 0.9621], ["O", 0.4878, 0.2133, 0.7561], ["Ti", 0.8033, 0.472, 0.8279], ["Ti", 0.8592, 0.8814, 0.7417], ["Ga", 0.6677, 0.2016, 0.6695], ["O", 0.7813, 0.2695, 0.7042], ["O", 0.0564, 0.5099, 0.9643], ["O", 0.6865, 0.2051, 0.857], ["Ti", 0.4563, 0.0337, 0.7707], ["Ti", 0.6614, 0.495, 0.9356], ["Ga", 0.8156, 0.9431, 0.6746], ["O", 0.5239, 0.4468, 0.7564], ["O", 0.2909, 0.401, 0.7549], ["O", 0.7968, 0.8055, 0.7008], ["O", 0.7473, 0.9471, 0.7516], ["O", 0.814, 0.6309, 0.9623], ["O", 0.8394, 0.6688, 0.6503], ["O", 0.2128, 0.0015, 0.6982], ["O", 0.8879, 0.3861, 0.8127], ["Ti", 0.1687, 0.1247, 0.7092], ["Ti", 0.4651, 0.3183, 0.6733], ["O", 0.0991, 0.5118, 0.9135], ["O", 0.8602, 0.5853, 0.699], ["Ti", 0.1515, 0.6695, 0.9349], ["O", 0.9535, 0.9502, 0.7802], ["O", 0.4623, 0.4741, 0.6475], ["O", 0.2624, 0.3947, 0.9095], ["O", 0.8628, 0.6289, 0.8063], ["Ti", 0.6745, 0.5408, 0.7796], ["Ti", 0.0639, 0.3723, 0.9417], ["O", 0.2046, 0.1288, 0.7492], ["Ga", 0.267, 0.8762, 0.7112], ["Ti", 0.5099, 0.4152, 0.8358], ["Ti", 0.428, 0.5147, 0.7247], ["Ga", 0.332, 0.518, 0.6621], ["O", 0.6209, 0.8443, 0.9606], ["O", 0.3051, 0.0886, 0.7945], ["O", 0.4882, 0.012, 0.959], ["O", 0.2877, 0.9334, 0.7501], ["O", 0.0194, 0.2792, 0.6997], ["O", 0.9371, 0.8812, 0.8377], ["Ti", 0.4949, 0.1691, 0.9418], ["Ti", 0.3633, 0.2723, 0.7695], ["O", 0.3078, 0.8124, 0.9135], ["O", 0.5054, 0.0484, 0.8126], ["O", 0.9717, 0.0259, 0.6523], ["O", 0.5334, 0.0267, 0.6501], ["O", 0.9792, 0.9501, 0.9584], ["Ga", 0.8628, 0.5888, 0.892], ["O", 0.128, 0.7902, 0.9633], ["O", 0.6731, 0.4577, 0.8588], ["O", 0.6224, 0.1055, 0.7461], ["O", 0.9071, 0.2312, 0.9574], ["O", 0.9094, 0.2446, 0.7571], ["O", 0.6549, 0.8632, 0.8265], ["O", 0.4396, 0.2311, 0.8529], ["O", 0.6417, 0.3361, 0.6494], ["Ga", 0.8914, 0.6278, 0.7371], ["O", 0.947, 0.6166, 0.8563], ["O", 0.3497, 0.1877, 0.6489], ["O", 0.6512, 0.8402, 0.6511], ["O", 0.5099, 0.4938, 0.9588], ["O", 0.6043, 0.5975, 0.8093], ["Ga", 0.5015, 0.8599, 0.667], ["O", 0.5423, 0.2337, 0.6982], ["Ti", 0.9328, 0.266, 0.7961], ["Ti", 0.3256, 0.8181, 0.8733], ["Ga", 0.5098, 0.6822, 0.8257], ["O", 0.5019, 0.3398, 0.9158], ["O", 0.1648, 0.3767, 0.6467], ["Ga", 0.2784, 0.4566, 0.7925], ["O", 0.7332, 0.628, 0.909], ["O", 0.0131, 0.7089, 0.9156], ["O", 0.8282, 0.211, 0.6485], ["O", 0.1323, 0.8032, 0.6482], ["O", 0.1285, 0.7009, 0.7019], ["O", 0.3574, 0.6316, 0.8044], ["O", 0.4352, 0.874, 0.7034], ["Ga", 0.7333, 0.6334, 0.6837], ["Ti", 0.6549, 0.2778, 0.7317], ["O", 0.767, 0.6877, 0.7534], ["Ti", 0.8693, 0.1643, 0.7212], ["Ti", 0.0121, 0.7757, 0.8312], ["O", 0.3214, 0.295, 0.7001], ["O", 0.3237, 0.6933, 0.9605], ["O", 0.7752, 0.4498, 0.7525], ["O", 0.5179, 0.1223, 0.9053]]}, "structure_after_r2scan": {"lattice_angstrom": [[9.567, 5.524, 0.0], [-9.567, 5.524, 0.0], [0.0, 0.0, 46.034]], "sites_fractional": [["Ga", 0.001, 0.5015, 0.6089], ["Ga", 0.1636, 0.8347, 0.6094], ["Ga", 0.9959, 0.0029, 0.6128], ["Ga", 0.1678, 0.3366, 0.6072], ["Ga", 0.3355, 0.6727, 0.6079], ["Ga", 0.3339, 0.1696, 0.6098], ["Ga", 0.4979, 0.498, 0.6083], ["Ga", 0.6655, 0.8349, 0.6101], ["Ga", 0.5036, 0.0079, 0.6097], ["Ga", 0.6657, 0.338, 0.6095], ["Ga", 0.8347, 0.6697, 0.6107], ["Ga", 0.8306, 0.1696, 0.6086], ["N", 0.1668, 0.6681, 0.5953], ["N", 0.3332, 0.0011, 0.5965], ["N", 0.1647, 0.1666, 0.5965], ["N", 0.3347, 0.5049, 0.5946], ["N", 0.5023, 0.84, 0.5956], ["N", 0.4997, 0.3344, 0.5944], ["N", 0.6665, 0.6682, 0.5967], ["N", 0.8305, 0.0021, 0.5962], ["N", 0.6664, 0.1722, 0.595], ["N", 0.8349, 0.5032, 0.596], ["N", 0.9982, 0.8386, 0.5963], ["N", 0.9991, 0.3348, 0.5949], ["Ga", 0.1666, 0.6668, 0.553], ["Ga", 0.3335, 0.0001, 0.5536], ["Ga", 0.1659, 0.1655, 0.5537], ["Ga", 0.3339, 0.5008, 0.5526], ["Ga", 0.501, 0.8348, 0.5531], ["Ga", 0.5001, 0.3332, 0.5528], ["Ga", 0.6671, 0.6671, 0.5537], ["Ga", 0.8335, 0.0002, 0.5537], ["Ga", 0.6665, 0.1675, 0.553], ["Ga", 0.8333, 0.5004, 0.5534], ["Ga", 0.9994, 0.8344, 0.5539], ["Ga", 0.9996, 0.3336, 0.5527], ["N", 0.0, 0.5, 0.5392], ["N", 0.1667, 0.8333, 0.5392], ["N", 0.0, 0.0, 0.5392], ["N", 0.1667, 0.3333, 0.5392], ["N", 0.3333, 0.6667, 0.5392], ["N", 0.3333, 0.1667, 0.5392], ["N", 0.5, 0.5, 0.5392], ["N", 0.6667, 0.8333, 0.5392], ["N", 0.5, 0.0, 0.5392], ["N", 0.6667, 0.3333, 0.5392], ["N", 0.8333, 0.6667, 0.5392], ["N", 0.8333, 0.1667, 0.5392], ["Ga", 0.0, 0.5, 0.4967], ["Ga", 0.1667, 0.8333, 0.4967], ["Ga", 0.0, 0.0, 0.4967], ["Ga", 0.1667, 0.3333, 0.4967], ["Ga", 0.3333, 0.6667, 0.4967], ["Ga", 0.3333, 0.1667, 0.4967], ["Ga", 0.5, 0.5, 0.4967], ["Ga", 0.6667, 0.8333, 0.4967], ["Ga", 0.5, 0.0, 0.4967], ["Ga", 0.6667, 0.3333, 0.4967], ["Ga", 0.8333, 0.6667, 0.4967], ["Ga", 0.8333, 0.1667, 0.4967], ["N", 0.1667, 0.6667, 0.4828], ["N", 0.3333, 1.0, 0.4828], ["N", 0.1667, 0.1667, 0.4828], ["N", 0.3333, 0.5, 0.4828], ["N", 0.5, 0.8333, 0.4828], ["N", 0.5, 0.3333, 0.4828], ["N", 0.6667, 0.6667, 0.4828], ["N", 0.8333, 1.0, 0.4828], ["N", 0.6667, 0.1667, 0.4828], ["N", 0.8333, 0.5, 0.4828], ["N", 0.0, 0.8333, 0.4828], ["N", 1.0, 0.3333, 0.4828], ["Ga", 0.1667, 0.6667, 0.4402], ["Ga", 0.3333, 1.0, 0.4402], ["Ga", 0.1667, 0.1667, 0.4402], ["Ga", 0.3333, 0.5, 0.4402], ["Ga", 0.5, 0.8333, 0.4402], ["Ga", 0.5, 0.3333, 0.4402], ["Ga", 0.6667, 0.6667, 0.4402], ["Ga", 0.8333, 1.0, 0.4402], ["Ga", 0.6667, 0.1667, 0.4402], ["Ga", 0.8333, 0.5, 0.4402], ["Ga", 0.0, 0.8333, 0.4402], ["Ga", 1.0, 0.3333, 0.4402], ["N", 0.0, 0.5, 0.4263], ["N", 0.1667, 0.8333, 0.4263], ["N", 0.0, 0.0, 0.4263], ["N", 0.1667, 0.3333, 0.4263], ["N", 0.3333, 0.6667, 0.4263], ["N", 0.3333, 0.1667, 0.4263], ["N", 0.5, 0.5, 0.4263], ["N", 0.6667, 0.8333, 0.4263], ["N", 0.5, 0.0, 0.4263], ["N", 0.6667, 0.3333, 0.4263], ["N", 0.8333, 0.6667, 0.4263], ["N", 0.8333, 0.1667, 0.4263], ["Ga", 0.0, 0.5, 0.3838], ["Ga", 0.1667, 0.8333, 0.3838], ["Ga", 0.0, 0.0, 0.3838], ["Ga", 0.1667, 0.3333, 0.3838], ["Ga", 0.3333, 0.6667, 0.3838], ["Ga", 0.3333, 0.1667, 0.3838], ["Ga", 0.5, 0.5, 0.3838], ["Ga", 0.6667, 0.8333, 0.3838], ["Ga", 0.5, 0.0, 0.3838], ["Ga", 0.6667, 0.3333, 0.3838], ["Ga", 0.8333, 0.6667, 0.3838], ["Ga", 0.8333, 0.1667, 0.3838], ["N", 0.1667, 0.6667, 0.3699], ["N", 0.3333, 1.0, 0.3699], ["N", 0.1667, 0.1667, 0.3699], ["N", 0.3333, 0.5, 0.3699], ["N", 0.5, 0.8333, 0.3699], ["N", 0.5, 0.3333, 0.3699], ["N", 0.6667, 0.6667, 0.3699], ["N", 0.8333, 1.0, 0.3699], ["N", 0.6667, 0.1667, 0.3699], ["N", 0.8333, 0.5, 0.3699], ["N", 0.0, 0.8333, 0.3699], ["N", 1.0, 0.3333, 0.3699], ["H", 0.3333, 1.0, 0.3478], ["H", 0.1667, 0.1667, 0.3478], ["H", 0.3333, 0.5, 0.3478], ["H", 0.5, 0.8333, 0.3478], ["H", 0.6667, 0.6667, 0.3478], ["H", 0.6667, 0.1667, 0.3478], ["H", 0.8333, 0.5, 0.3478], ["H", 0.0, 0.8333, 0.3478], ["H", 1.0, 0.3333, 0.3478], ["Ga", 0.004, 0.4995, 0.0031], ["Ga", 0.1642, 0.8279, 0.0016], ["Ga", 0.9953, 0.9886, 0.9967], ["Ga", 0.1693, 0.3305, 0.0013], ["Ga", 0.3315, 0.6663, 0.0007], ["Ga", 0.3308, 0.1646, 0.9992], ["Ga", 0.5024, 0.4995, 0.999], ["Ga", 0.6641, 0.8347, 0.9988], ["Ga", 0.4991, 0.9973, 0.9998], ["Ga", 0.666, 0.3285, 0.0009], ["Ga", 0.8291, 0.6587, 0.0017], ["Ga", 0.8411, 0.1705, 0.9971], ["N", 0.1688, 0.6659, 0.016], ["N", 0.3319, 0.9991, 0.0134], ["N", 0.1625, 0.1589, 0.0127], ["N", 0.3367, 0.5006, 0.0133], ["N", 0.4976, 0.8324, 0.0145], ["N", 0.4989, 0.3313, 0.0139], ["N", 0.6651, 0.6673, 0.0133], ["N", 0.8344, 0.0004, 0.0117], ["N", 0.6703, 0.1631, 0.0128], ["N", 0.8327, 0.4932, 0.0147], ["N", 0.9963, 0.8269, 0.0146], ["N", 0.0034, 0.3313, 0.0149], ["Ga", 0.1675, 0.6671, 0.0574], ["Ga", 0.3334, 0.0002, 0.0561], ["Ga", 0.1656, 0.1646, 0.0557], ["Ga", 0.3342, 0.5006, 0.0561], ["Ga", 0.4998, 0.8334, 0.0564], ["Ga", 0.4995, 0.3332, 0.0562], ["Ga", 0.666, 0.6671, 0.056], ["Ga", 0.8339, 0.0006, 0.0549], ["Ga", 0.6679, 0.1659, 0.0557], ["Ga", 0.8331, 0.4991, 0.0569], ["Ga", 0.9996, 0.8333, 0.0564], ["Ga", 0.9999, 0.3321, 0.0567], ["N", 0.0, 0.5, 0.0703], ["N", 0.1667, 0.8333, 0.0703], ["N", 0.0, 0.0, 0.0703], ["N", 0.1667, 0.3333, 0.0703], ["N", 0.3333, 0.6667, 0.0703], ["N", 0.3333, 0.1667, 0.0703], ["N", 0.5, 0.5, 0.0703], ["N", 0.6667, 0.8333, 0.0703], ["N", 0.5, 0.0, 0.0703], ["N", 0.6667, 0.3333, 0.0703], ["N", 0.8333, 0.6667, 0.0703], ["N", 0.8333, 0.1667, 0.0703], ["Ga", 0.0, 0.5, 0.1128], ["Ga", 0.1667, 0.8333, 0.1128], ["Ga", 0.0, 0.0, 0.1128], ["Ga", 0.1667, 0.3333, 0.1128], ["Ga", 0.3333, 0.6667, 0.1128], ["Ga", 0.3333, 0.1667, 0.1128], ["Ga", 0.5, 0.5, 0.1128], ["Ga", 0.6667, 0.8333, 0.1128], ["Ga", 0.5, 0.0, 0.1128], ["Ga", 0.6667, 0.3333, 0.1128], ["Ga", 0.8333, 0.6667, 0.1128], ["Ga", 0.8333, 0.1667, 0.1128], ["N", 0.1667, 0.6667, 0.1267], ["N", 0.3333, 1.0, 0.1267], ["N", 0.1667, 0.1667, 0.1267], ["N", 0.3333, 0.5, 0.1267], ["N", 0.5, 0.8333, 0.1267], ["N", 0.5, 0.3333, 0.1267], ["N", 0.6667, 0.6667, 0.1267], ["N", 0.8333, 1.0, 0.1267], ["N", 0.6667, 0.1667, 0.1267], ["N", 0.8333, 0.5, 0.1267], ["N", 0.0, 0.8333, 0.1267], ["N", 1.0, 0.3333, 0.1267], ["Ga", 0.1667, 0.6667, 0.1693], ["Ga", 0.3333, 1.0, 0.1693], ["Ga", 0.1667, 0.1667, 0.1693], ["Ga", 0.3333, 0.5, 0.1693], ["Ga", 0.5, 0.8333, 0.1693], ["Ga", 0.5, 0.3333, 0.1693], ["Ga", 0.6667, 0.6667, 0.1693], ["Ga", 0.8333, 1.0, 0.1693], ["Ga", 0.6667, 0.1667, 0.1693], ["Ga", 0.8333, 0.5, 0.1693], ["Ga", 0.0, 0.8333, 0.1693], ["Ga", 1.0, 0.3333, 0.1693], ["N", 0.0, 0.5, 0.1832], ["N", 0.1667, 0.8333, 0.1832], ["N", 0.0, 0.0, 0.1832], ["N", 0.1667, 0.3333, 0.1832], ["N", 0.3333, 0.6667, 0.1832], ["N", 0.3333, 0.1667, 0.1832], ["N", 0.5, 0.5, 0.1832], ["N", 0.6667, 0.8333, 0.1832], ["N", 0.5, 0.0, 0.1832], ["N", 0.6667, 0.3333, 0.1832], ["N", 0.8333, 0.6667, 0.1832], ["N", 0.8333, 0.1667, 0.1832], ["Ga", 0.0, 0.5, 0.2257], ["Ga", 0.1667, 0.8333, 0.2257], ["Ga", 0.0, 0.0, 0.2257], ["Ga", 0.1667, 0.3333, 0.2257], ["Ga", 0.3333, 0.6667, 0.2257], ["Ga", 0.3333, 0.1667, 0.2257], ["Ga", 0.5, 0.5, 0.2257], ["Ga", 0.6667, 0.8333, 0.2257], ["Ga", 0.5, 0.0, 0.2257], ["Ga", 0.6667, 0.3333, 0.2257], ["Ga", 0.8333, 0.6667, 0.2257], ["Ga", 0.8333, 0.1667, 0.2257], ["N", 0.1667, 0.6667, 0.2396], ["N", 0.3333, 1.0, 0.2396], ["N", 0.1667, 0.1667, 0.2396], ["N", 0.3333, 0.5, 0.2396], ["N", 0.5, 0.8333, 0.2396], ["N", 0.5, 0.3333, 0.2396], ["N", 0.6667, 0.6667, 0.2396], ["N", 0.8333, 1.0, 0.2396], ["N", 0.6667, 0.1667, 0.2396], ["N", 0.8333, 0.5, 0.2396], ["N", 0.0, 0.8333, 0.2396], ["N", 1.0, 0.3333, 0.2396], ["H", 0.3333, 1.0, 0.2617], ["H", 0.1667, 0.1667, 0.2617], ["H", 0.3333, 0.5, 0.2617], ["H", 0.5, 0.8333, 0.2617], ["H", 0.6667, 0.6667, 0.2617], ["H", 0.6667, 0.1667, 0.2617], ["H", 0.8333, 0.5, 0.2617], ["H", 0.0, 0.8333, 0.2617], ["H", 1.0, 0.3333, 0.2617], ["O", 0.3268, 0.5243, 0.7007], ["O", 0.484, 0.6976, 0.9102], ["O", 0.652, 0.3736, 0.807], ["Ti", 0.1509, 0.9293, 0.7707], ["Ga", 0.3736, 0.5441, 0.8865], ["Ti", 0.6265, 0.2651, 0.8827], ["O", 0.9887, 0.0403, 0.7196], ["O", 0.2507, 0.8865, 0.8508], ["Ti", 0.6544, 0.0264, 0.8373], ["O", 0.0076, 0.4977, 0.6506], ["O", 0.846, 0.0886, 0.8182], ["O", 0.2947, 0.6331, 0.8651], ["Ga", 0.3748, 0.0545, 0.8318], ["Ga", 0.8602, 0.925, 0.813], ["O", 0.3852, 0.3353, 0.807], ["O", 0.5376, 0.6866, 0.7335], ["O", 0.7351, 0.9984, 0.6997], ["Ti", 0.028, 0.6567, 0.6707], ["O", 0.4797, 0.5291, 0.8554], ["O", 0.6466, 0.3137, 0.9606], ["O", 0.5237, 0.9117, 0.8631], ["O", 0.3435, 0.1799, 0.9579], ["O", 0.3675, 0.6845, 0.6483], ["O", 0.1358, 0.8112, 0.7989], ["Ti", 0.5836, 0.8677, 0.7349], ["O", 0.5752, 0.4945, 0.6977], ["O", 0.771, 0.3941, 0.9071], ["Ga", 0.3522, 0.3419, 0.9377], ["Ga", 0.972, 0.7858, 0.9462], ["Ga", 0.0031, 0.3336, 0.6649], ["O", 0.0383, 0.8062, 0.7417], ["O", 0.487, 0.8617, 0.7662], ["O", 0.1256, 0.3123, 0.8057], ["Ti", 0.4776, 0.8053, 0.9377], ["O", 0.1911, 0.3412, 0.9608], ["O", 0.5022, 0.1996, 0.7562], ["Ti", 0.8248, 0.4599, 0.8275], ["Ti", 0.8753, 0.8704, 0.7422], ["Ga", 0.674, 0.1949, 0.6694], ["O", 0.7916, 0.2585, 0.7039], ["O", 0.0493, 0.5061, 0.9643], ["O", 0.7062, 0.1907, 0.8576], ["Ti", 0.4754, 0.0211, 0.7709], ["Ti", 0.6638, 0.4845, 0.9354], ["Ga", 0.8228, 0.9306, 0.6748], ["O", 0.5406, 0.4351, 0.7566], ["O", 0.3064, 0.3868, 0.7554], ["O", 0.8097, 0.7962, 0.7011], ["O", 0.7591, 0.9272, 0.7534], ["O", 0.8148, 0.6253, 0.962], ["O", 0.8475, 0.6622, 0.6503], ["O", 0.2284, 0.9911, 0.6986], ["O", 0.91, 0.3738, 0.8124], ["Ti", 0.1838, 0.1131, 0.7105], ["Ti", 0.4747, 0.3112, 0.6735], ["O", 0.1031, 0.5041, 0.914], ["O", 0.8725, 0.5764, 0.699], ["Ti", 0.153, 0.6638, 0.9345], ["O", 0.9713, 0.9374, 0.7804], ["O", 0.4664, 0.4676, 0.6478], ["O", 0.2791, 0.3836, 0.9068], ["O", 0.8845, 0.6148, 0.8057], ["Ti", 0.6929, 0.5259, 0.7792], ["Ti", 0.0522, 0.3651, 0.9428], ["O", 0.2197, 0.1153, 0.7501], ["Ga", 0.2802, 0.8638, 0.7117], ["Ti", 0.5323, 0.4065, 0.8361], ["Ti", 0.4379, 0.4993, 0.7247], ["Ga", 0.3363, 0.5109, 0.6625], ["O", 0.6207, 0.8385, 0.9605], ["O", 0.3218, 0.075, 0.7948], ["O", 0.4861, 0.0064, 0.9595], ["O", 0.3052, 0.9223, 0.7503], ["O", 0.0317, 0.2746, 0.6991], ["O", 0.9544, 0.866, 0.8376], ["Ti", 0.4983, 0.1639, 0.9416], ["Ti", 0.3798, 0.2586, 0.7699], ["O", 0.3109, 0.8042, 0.9129], ["O", 0.5255, 0.0368, 0.8128], ["O", 0.9751, 0.0165, 0.6519], ["O", 0.5396, 0.0196, 0.6502], ["O", 0.9785, 0.943, 0.9582], ["Ga", 0.8661, 0.5742, 0.8911], ["O", 0.1307, 0.7876, 0.9627], ["O", 0.6947, 0.4476, 0.8588], ["O", 0.6401, 0.0958, 0.7464], ["O", 0.8958, 0.2236, 0.9582], ["O", 0.9276, 0.232, 0.7572], ["O", 0.6737, 0.8507, 0.8268], ["O", 0.4634, 0.2195, 0.8528], ["O", 0.6471, 0.3297, 0.6494], ["Ga", 0.9092, 0.617, 0.7371], ["O", 0.9639, 0.604, 0.8566], ["O", 0.3551, 0.1835, 0.6491], ["O", 0.6573, 0.8346, 0.6513], ["O", 0.5106, 0.4848, 0.9583], ["O", 0.6262, 0.5842, 0.8098], ["Ga", 0.5066, 0.8514, 0.6666], ["O", 0.5528, 0.2237, 0.6982], ["Ti", 0.9529, 0.2518, 0.7963], ["Ti", 0.3395, 0.8048, 0.8731], ["Ga", 0.5309, 0.6701, 0.8252], ["O", 0.5096, 0.3282, 0.9159], ["O", 0.1691, 0.3719, 0.6466], ["Ga", 0.2965, 0.4418, 0.7933], ["O", 0.7348, 0.6124, 0.9079], ["O", 0.0133, 0.6995, 0.9153], ["O", 0.8329, 0.2048, 0.6484], ["O", 0.1401, 0.7994, 0.6481], ["O", 0.1418, 0.6905, 0.7013], ["O", 0.3788, 0.6188, 0.8037], ["O", 0.4493, 0.8638, 0.7037], ["Ga", 0.7449, 0.6238, 0.6842], ["Ti", 0.6679, 0.2664, 0.7318], ["O", 0.7844, 0.6754, 0.7535], ["Ti", 0.8863, 0.1569, 0.7209], ["Ti", 0.0317, 0.7626, 0.8314], ["O", 0.3353, 0.2847, 0.7017], ["O", 0.3237, 0.6869, 0.9602], ["O", 0.7925, 0.438, 0.7523], ["O", 0.5321, 0.1129, 0.906]]}, "definitions": "The barrier for holes is the channel's valence edge less the insulator's, and that for electrons is the insulator's conduction edge less the channel's. By our own rule, the glass's valence edge passes over one filled level for every 20 anions, which in oxides usually puts it 0.2 to 0.7 eV under the highest, and with nitrogen can put it further. Its conduction edge passes over up to as many empty levels that are spread over fewer than ten atoms.", "notes_on_the_results": {"known_limit": "Against 12 measured cases on GaN and SiC, ten of this method's conduction edges were within about 0.8 eV, as often high as low. MgO's was about 3 eV too low, and that of an oxide of Al and Ti 1.5 eV too high. So a change in the barrier for electrons between insulators was no better than predicting none. "}, "run_times": ["r²SCAN and HSE06 on the channel's crystal (4 atoms): 11 s on 16 vCPUs (Intel Xeon).", "melt, quench and vibrations of the glass with PET-MAD, 6 runs (112 atoms): 2,426 to 2,593 s each on 4 vCPUs (AMD EPYC).", "r²SCAN relaxation of the glass in the DFT code, 6 runs (112 atoms): 169 to 519 s each on 16 vCPUs (AMD EPYC).", "levels of the glass in the DFT code, once with HSE06 and twice with dielectric-dependent PBE0, 6 runs (112 atoms): 354 to 638 s each on 16 vCPUs (AMD EPYC).", "melt and quench of the insulator on the channel with PET-MAD, 10 runs (289 atoms): 743 to 1,578 s each on 16 vCPUs (AMD EPYC, Intel Xeon).", "r²SCAN relaxation of the stack in the DFT code, 10 runs (379 atoms): 341 to 715 s each on 16 vCPUs (AMD EPYC)."]}